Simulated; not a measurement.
{"material": "amorphous SiO₂/largely crystalline HfO₂ with an oxide layer of 75% Ge and 25% Be", "family": "dipole layers between amorphous silica and largely crystalline hafnia", "design": {"dopant": "Ge", "codopant": "Be", "share": 25}, "added_cations_1e14_per_cm2": {"Be": 1.81, "Ge": 5.44}, "method": "Learned potentials made this structure. NEP89 quenched the two films, and PET-MAD relaxed them, and then, with every mass set to 25 u, melted the middle of the stack at 5000 K, held it at 3200 K for 4.5 ps, cooled it to 1400 K in 9 ps and then to 100 K, and relaxed it. r²SCAN at 500 eV (PAW, Γ point, dipole correction) then relaxed it for up to 12 steps, towards 0.12 eV/Å. Atoms tagged 0 stayed where the potentials put them, and those tagged 2 moved as one body. The undoped stacks' and crystalline oxides' values were calculated beforehand in the DFT code, with the same PAW files. A threshold shift is the vacuum step of a blank, which is the same stack with a layer of HfO₂, less this stack's.", "check_against_measurements": "This method missed its check: for six elements, differences between mean shifts were 0.32 V off, where 0.25 was allowed and predicting no change gives 0.44. That supports a large change's direction, and not its size. The other quantities are unchecked. No measured shift was compared for Be. No measured shift was compared for Ge.", "limits": "There is no silicon channel, gate metal or fixed charge, and the layer was put at the interface by hand. The potentials have no explicit long-range electrostatics. PET-MAD's energies favour large dipoles more than r²SCAN's do, so it probably exaggerates differences between layers. The slab's free faces can set its gap. The melt's height is fixed by an assumed volume for each oxide, which the added thickness mostly repeats.", "note": "This is one small glass. Its step scatters from glass to glass by 0.6 to 1.2 V, depending on the layer, so only the mean of many is a prediction. A state's shares are as the DFT code divides it among the atoms, and another division would give other shares.", "zero_of_the_shifts": "The blank only adds HfO₂ to HfO₂, which should shift nothing, yet its vacuum step lies 0.26 ± 0.05 V from that of the stack with no layer, for an unknown cause. So the zero of these shifts is unsure by about that much, and those from the blank were mostly more negative than the measured ones. This layer's mean shift is negative from the blank and positive from the stack with no layer, so the calculation doesn't show which way it moves a threshold.", "threshold_shift_of_all_cells_V": {"mean": -0.013, "standard_error": 0.083, "cells": 125, "mean_from_the_stack_with_no_layer": 0.26}, "r2SCAN": {"vacuum_step_hafnia_less_silica_eV": -1.503, "slab_gap_eV": 4.265, "highest_filled_state_shares": {"O": 0.96, "Si": 0.0, "Hf": 0.03, "Ge": 0.01, "Be": 0.0}, "lowest_empty_state_shares": {"O": 0.58, "Si": 0.01, "Hf": 0.23, "Ge": 0.18, "Be": 0.01}, "threshold_shift_V": 0.729, "largest_force_left_eV_per_angstrom": 0.432, "dopants": {"Be": {"effective_coordination_number": 2.91, "oxygen_bond_angstrom": 1.564, "share_of_its_oxygens_on_Si": 0.4, "share_of_its_oxygens_on_Hf": 0.4}, "Ge": {"effective_coordination_number": 4.25, "oxygen_bond_angstrom": 1.774, "share_of_its_oxygens_on_Si": 0.22, "share_of_its_oxygens_on_Hf": 0.61}}, "Si_O_Si_bridges": 44, "oxygens_on_one_Si": 8, "O_O_bonds": 0}, "structure_from_the_learned_potentials": {"cell_angstrom": [10.5, 10.5, 29.0], "elements": "O O O O O O Si O O O O Si O Si O O O O O O Si Si O O O Si O O Si Si O O Si O O O Si Si O O O Si O Si O Si O O O O O Si Si Si O O Si Si O Si O Si O Si O O O Si O O O Si O O O Hf O O O Hf Hf Hf O O O Hf Hf O O O O O O O O O O O Hf O O Hf O Hf O Hf O O Hf Hf O O Hf O O Hf Hf Hf O O O O O Hf Hf Hf O O O O O O Hf O O O Hf Hf O O Hf Hf O O Ge O O O Ge O Be O Ge O O O Ge Be O O O Ge O O Ge O", "tags": "1000110101101101010001000110101111010011010010111001100011011011001000101211222212112122121222211111122121122121211221122221211112122112111222121111111111111111111111", "positions_angstrom": [[3.336, 2.271, 12.182], [0.661, 9.747, 8.303], [6.392, 0.08, 6.038], [7.056, 6.276, 7.928], [7.64, 10.069, 13.281], [6.844, 4.202, 9.895], [3.548, 4.322, 8.55], [9.951, 0.936, 11.968], [1.014, 5.761, 5.68], [3.659, 5.633, 9.498], [5.118, 0.312, 13.032], [2.032, 4.522, 5.979], [2.885, 6.986, 11.526], [6.191, 8.677, 9.847], [0.21, 8.219, 6.185], [8.443, 2.124, 9.591], [8.786, 9.761, 7.028], [2.559, 4.724, 12.727], [6.623, 9.384, 8.452], [3.448, 2.837, 9.197], [7.683, 5.137, 8.859], [3.41, 7.163, 9.998], [4.848, 4.446, 7.581], [6.923, 8.059, 6.103], [3.56, 4.6, 5.327], [10.343, 6.268, 9.68], [3.502, 10.251, 15.68], [0.083, 6.417, 8.092], [1.843, 9.628, 9.402], [8.781, 2.547, 8.052], [6.977, 7.386, 10.498], [0.567, 6.501, 12.793], [0.563, 10.311, 12.277], [2.284, 8.065, 9.239], [0.452, 0.403, 5.925], [0.753, 3.023, 12.579], [10.4, 6.648, 6.482], [6.131, 1.59, 6.606], [1.019, 5.427, 10.466], [8.479, 7.036, 12.593], [1.228, 3.154, 5.53], [2.283, 3.152, 13.097], [7.602, 1.926, 7.165], [0.953, 1.858, 6.491], [10.207, 7.648, 10.574], [5.069, 4.354, 5.974], [8.878, 5.642, 9.857], [4.691, 8.106, 9.794], [6.201, 2.149, 11.239], [2.431, 1.623, 7.101], [10.278, 2.245, 7.545], [9.766, 2.37, 12.742], [6.235, 9.746, 12.528], [3.51, 1.493, 8.293], [5.62, 2.829, 5.654], [5.017, 1.381, 7.759], [6.938, 6.985, 12.09], [7.526, 2.92, 10.701], [8.871, 6.285, 5.995], [1.768, 5.85, 11.893], [1.384, 9.951, 10.935], [7.275, 6.494, 6.336], [6.375, 5.507, 12.426], [9.951, 7.512, 12.177], [2.263, 4.556, 7.591], [8.531, 4.134, 7.921], [6.366, 9.876, 10.921], [10.399, 9.663, 6.858], [6.222, 5.468, 5.582], [3.064, 0.186, 9.102], [10.183, 8.981, 12.834], [7.186, 9.444, 6.917], [7.461, 1.424, 19.994], [4.033, 10.31, 23.66], [5.636, 10.164, 18.841], [9.527, 8.716, 19.661], [9.269, 2.663, 21.659], [7.529, 7.87, 23.615], [7.535, 10.312, 23.663], [5.78, 3.911, 23.243], [5.571, 1.717, 19.133], [7.532, 1.252, 22.138], [9.454, 2.29, 14.299], [7.048, 3.294, 18.335], [4.03, 2.617, 23.61], [2.388, 8.652, 16.417], [4.035, 6.497, 22.137], [9.282, 0.133, 21.849], [9.892, 5.684, 16.381], [4.029, 5.06, 23.668], [9.016, 2.226, 16.913], [2.275, 2.657, 21.658], [0.535, 5.057, 23.673], [9.277, 7.911, 21.657], [5.784, 0.134, 21.846], [5.294, 5.838, 14.9], [6.968, 5.6, 17.133], [4.509, 5.611, 17.681], [2.632, 3.065, 19.574], [6.014, 7.95, 17.539], [0.641, 1.77, 19.762], [5.785, 9.162, 23.235], [5.778, 2.66, 21.655], [0.303, 5.706, 18.419], [7.53, 5.062, 23.672], [8.967, 2.218, 19.003], [4.743, 1.456, 17.213], [0.525, 2.615, 23.613], [9.279, 3.912, 23.247], [6.015, 8.247, 19.586], [5.784, 5.381, 21.853], [3.831, 1.329, 20.049], [7.532, 6.5, 22.143], [4.175, 7.004, 20.011], [9.532, 7.693, 17.925], [2.286, 9.159, 23.236], [0.536, 6.494, 22.14], [2.944, 1.604, 16.219], [4.162, 7.896, 15.92], [2.291, 7.906, 21.651], [7.525, 2.619, 23.616], [4.039, 7.868, 23.608], [9.283, 5.385, 21.86], [2.427, 7.804, 19.468], [4.032, 1.248, 22.135], [8.328, 4.243, 16.656], [0.418, 6.954, 20.012], [7.047, 6.422, 19.885], [1.063, 9.446, 19.635], [0.54, 7.865, 23.607], [2.159, 2.479, 17.767], [2.284, 5.379, 21.85], [9.283, 9.164, 23.24], [6.011, 8.142, 12.818], [6.712, 10.257, 15.899], [0.533, 10.306, 23.666], [5.972, 5.005, 18.876], [5.115, 9.789, 16.917], [4.576, 3.621, 19.39], [2.28, 0.131, 21.847], [0.531, 1.247, 22.14], [2.281, 3.911, 23.243], [1.268, 10.5, 13.722], [5.785, 7.91, 21.651], [5.028, 2.002, 12.525], [3.317, 9.052, 18.189], [1.802, 4.816, 19.218], [5.426, 3.136, 13.803], [7.974, 9.648, 14.934], [0.543, 8.302, 15.434], [0.21, 9.638, 14.504], [1.703, 7.112, 17.65], [6.222, 4.692, 13.984], [9.513, 10.407, 15.311], [2.523, 2.754, 14.657], [1.444, 0.125, 17.01], [9.663, 7.438, 16.178], [9.372, 1.499, 15.553], [8.257, 7.925, 15.278], [7.686, 4.324, 14.828], [8.568, 3.172, 11.94], [0.824, 0.387, 18.624], [9.492, 4.204, 18.599], [7.697, 9.092, 19.996], [5.318, 6.584, 16.49], [9.548, 0.148, 18.66]]}, "structure_after_r2SCAN": {"cell_angstrom": [10.5, 10.5, 29.0], "elements": "O O O O O O Si O O O O Si O Si O O O O O O Si Si O O O Si O O Si Si O O Si O O O Si Si O O O Si O Si O Si O O O O O Si Si Si O O Si Si O Si O Si O Si O O O Si O O O Si O O O Hf O O O Hf Hf Hf O O O Hf Hf O O O O O O O O O O O Hf O O Hf O Hf O Hf O O Hf Hf O O Hf O O Hf Hf Hf O O O O O Hf Hf Hf O O O O O O Hf O O O Hf Hf O O Hf Hf O O Ge O O O Ge O Be O Ge O O O Ge Be O O O Ge O O Ge O", "tags": "1000110101101101010001000110101111010011010010111001100011011011001000101211222212112122121222211111122121122121211221122221211112122112111222121111111111111111111111", "positions_angstrom": [[3.254, 2.439, 12.102], [0.661, 9.747, 8.303], [6.392, 0.08, 6.038], [7.056, 6.276, 7.928], [7.567, 10.406, 13.086], [6.784, 4.235, 9.855], [3.548, 4.322, 8.55], [9.941, 1.144, 11.925], [1.014, 5.761, 5.68], [3.616, 5.624, 9.51], [4.998, 0.454, 12.98], [2.032, 4.522, 5.979], [2.935, 7.113, 11.499], [6.147, 8.726, 9.823], [0.21, 8.219, 6.185], [8.401, 2.144, 9.587], [8.786, 9.761, 7.028], [2.552, 4.923, 12.716], [6.623, 9.384, 8.452], [3.448, 2.837, 9.197], [7.683, 5.137, 8.859], [3.404, 7.177, 9.95], [4.848, 4.446, 7.581], [6.923, 8.059, 6.103], [3.56, 4.6, 5.327], [10.307, 6.312, 9.672], [3.473, 10.515, 15.382], [0.083, 6.417, 8.092], [1.822, 9.662, 9.422], [8.781, 2.547, 8.052], [7.043, 7.557, 10.525], [0.603, 6.764, 12.764], [0.462, 10.437, 12.246], [2.273, 8.105, 9.243], [0.452, 0.403, 5.925], [0.701, 3.28, 12.394], [10.4, 6.648, 6.482], [6.131, 1.59, 6.606], [1.01, 5.551, 10.487], [8.497, 7.089, 12.615], [1.228, 3.154, 5.53], [2.205, 3.359, 12.967], [7.602, 1.926, 7.165], [0.953, 1.858, 6.491], [10.127, 7.714, 10.496], [5.069, 4.354, 5.974], [8.861, 5.64, 9.867], [4.719, 8.028, 9.664], [6.15, 2.201, 11.209], [2.431, 1.623, 7.101], [10.278, 2.245, 7.545], [9.744, 2.593, 12.647], [6.144, 9.93, 12.444], [3.51, 1.493, 8.293], [5.62, 2.829, 5.654], [5.017, 1.381, 7.759], [6.961, 7.145, 12.103], [7.471, 2.968, 10.662], [8.871, 6.285, 5.995], [1.765, 6.044, 11.878], [1.346, 10.054, 10.933], [7.275, 6.494, 6.336], [6.311, 5.688, 12.352], [9.912, 7.673, 12.112], [2.263, 4.556, 7.591], [8.531, 4.134, 7.921], [6.127, 9.987, 10.836], [10.399, 9.663, 6.858], [6.222, 5.468, 5.582], [3.064, 0.186, 9.102], [10.002, 9.178, 12.634], [7.186, 9.444, 6.917], [7.395, 1.904, 19.773], [3.974, 10.807, 23.44], [5.594, 10.606, 18.596], [9.515, 9.219, 19.432], [9.21, 3.16, 21.439], [7.47, 8.367, 23.395], [7.476, 10.809, 23.443], [5.721, 4.408, 23.023], [5.495, 2.148, 18.843], [7.473, 1.749, 21.918], [9.492, 2.615, 14.217], [6.793, 3.75, 18.078], [3.972, 3.114, 23.39], [2.337, 8.891, 16.137], [3.976, 6.994, 21.917], [9.223, 0.63, 21.629], [9.74, 6.061, 16.252], [3.971, 5.557, 23.448], [8.968, 2.664, 16.836], [2.216, 3.154, 21.438], [0.476, 5.554, 23.453], [9.218, 8.408, 21.437], [5.725, 0.631, 21.626], [5.115, 5.992, 14.784], [6.835, 6.054, 16.962], [4.368, 6.059, 17.506], [2.488, 3.365, 19.414], [5.938, 8.352, 17.344], [0.482, 2.172, 19.717], [5.726, 9.659, 23.015], [5.719, 3.157, 21.435], [0.177, 6.101, 18.226], [7.471, 5.558, 23.452], [9.006, 2.635, 18.944], [4.54, 1.822, 16.986], [0.466, 3.112, 23.393], [9.22, 4.408, 23.027], [6.006, 8.706, 19.365], [5.725, 5.878, 21.633], [3.79, 1.733, 19.84], [7.473, 6.997, 21.923], [4.117, 7.47, 19.798], [9.442, 8.111, 17.765], [2.227, 9.656, 23.016], [0.477, 6.991, 21.92], [2.791, 1.726, 15.962], [4.173, 8.229, 15.658], [2.232, 8.403, 21.431], [7.466, 3.115, 23.396], [3.98, 8.364, 23.388], [9.224, 5.882, 21.64], [2.373, 8.27, 19.226], [3.973, 1.745, 21.915], [8.154, 4.606, 16.582], [0.411, 7.377, 19.8], [6.974, 6.878, 19.676], [1.081, 9.94, 19.34], [0.482, 8.362, 23.387], [1.922, 2.245, 17.768], [2.225, 5.876, 21.63], [9.224, 9.66, 23.02], [6.068, 8.33, 12.838], [6.616, 10.695, 15.672], [0.474, 10.803, 23.446], [5.776, 5.451, 18.725], [5.047, 10.125, 16.687], [4.378, 4.035, 19.171], [2.221, 0.628, 21.627], [0.472, 1.744, 21.92], [2.222, 4.407, 23.023], [1.176, 10.693, 13.688], [5.726, 8.406, 21.431], [4.938, 2.138, 12.458], [3.268, 9.437, 17.881], [1.65, 5.006, 18.771], [5.314, 3.31, 13.702], [7.884, 10.037, 14.75], [0.394, 8.61, 15.284], [0.214, 10.169, 14.787], [1.65, 7.471, 17.465], [6.09, 4.872, 13.892], [9.366, 10.81, 15.286], [2.351, 2.991, 14.541], [1.269, 0.257, 16.575], [9.499, 7.806, 16.023], [9.254, 1.907, 15.497], [8.095, 8.319, 15.146], [7.553, 4.53, 14.748], [8.488, 3.322, 11.88], [0.849, 0.864, 18.275], [9.302, 4.656, 18.514], [7.686, 9.574, 19.738], [5.271, 6.918, 16.283], [9.562, 0.604, 18.398]]}, "run_times": ["melt and quench of 2 cells with the learned potential PET-MAD, 64 runs (166 atoms): 2,776 to 7,722 s each on 4 vCPUs (AMD EPYC, Intel Xeon).", "r²SCAN relaxation, 128 runs (166 atoms): 108 to 814 s each on 16 vCPUs (AMD EPYC, Intel Xeon).", "HSE06 single point, 4 runs (166 atoms): 473 to 689 s each on 16 vCPUs (AMD EPYC)."]}